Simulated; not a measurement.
{"property": "binding of a point defect to a dislocation", "host": "AlN", "host_structure": "wurtzite", "dislocation": "perfect basal screw dislocation", "burgers_vector": "1/3⟨11-20⟩, 3.11 Å long", "line": "⟨11-20⟩", "form": "shuffle set, in the middle of a six-membered ring (rings as seen along the line)", "defect": "Co in place of Al", "series": ["Substitutes for Al, and its vacancy, at the perfect basal screw dislocation (shuffle set) in AlN, by defect", "Co in place of Al at the dislocations of AlN, by dislocation"], "definition": "The defect's energy in the perfect crystal less that at its best place found at the core, each over the same cell without it, so that a positive value means attraction. The defect is defined by the atoms added and removed, and may take any shape. The main value has the Fermi level at the middle of each method's own gap, and on each side the charge that HSE06 makes stable there, among those found. The cores' own bands keep their filling.", "cell": "A periodic cell of 576 atoms, 12.4 Å long along the line, has two straight dislocations of opposite sign. Each lies 15 Å from the nearest other, and the cell was strained to cancel its mean stress, except along the line. They were begun undissociated, and the cell is too small for widely split partials. One dislocation takes the defect.", "method": "Plane-wave PAW DFT in our DFT code, at 0 K, with no vibrations or spin–orbit coupling. Every run has a cutoff of 330 eV (the middle of its fade, and below the program's default for many elements) and Gaussian smearing of 0.01 eV. r²SCAN relaxed the structures, at its own lattice. The values in HSE06 and a dielectric-dependent r²SCAN hybrid (23.6% exact exchange, which is 1/ε∞ in r²SCAN) are single points on those. Each supercell's energy follows our DFT code's search for lower electronic states, magnetic ones included. The reference is a perfect supercell of 576 atoms with the same length along the line. Forces are under 0.02 eV/Å, at the k-point (¼, ¼, ¼). Charged cells have Kumagai and Oba's correction, with r²SCAN's static permittivity (a mean of 8.2), and the two cells are aligned by the potential at the atoms farthest from the cores. A charge counts only where our own test finds its carriers bound to the defect, and not spread through the cell or along a core. A carrier that only a hybrid's own relaxation would trap is missed.", "search": "At the core the learned potential PET-OMat made 57 relaxations, from unlike sites and from random leaps. At each charge of the main search another learned potential relaxed 34 starts. DFT relaxed 16 structures: the lowest of those and some sites picked for their strain or bonding, and at other charges its own lowest and some with a bond opened. The perfect crystal was searched likewise, with 5 in DFT.", "known_errors": "This kind of calculation missed its small check against measurements. In Si, r²SCAN binds neutral O 44% and neutral B 90% more strongly than measured, and neutral Au 53% more weakly, though measurements average over sites. A weaker check of sites, mostly against images of nitride alloys, passed with 9 of 10: in eight cases in GaN, AlN and diamond (four from one experiment) r²SCAN puts the solute on the observed side of the core, as its size alone would, and in GaN it picks the dislocation that gathers more Al, but not the one that gathers more Mg. Binding energies in other hosts, and the charge levels, are unchecked. In 15 repeats, a cell with 1.8 times the atoms changed r²SCAN's binding by 0.025 eV (3%) on average, and by up to 0.08 eV (20%) for a charged dopant in GaAs. In 5, a longer line changed it by 0.016 eV (1%) on average. In 29 random cases, two searches from different seeds, one twice as wide and neither with exchanges of atoms, gave main values within 0.05 eV in 25. For a vacancy and an interstitial in SiC they differed by 0.6 and 0.7 eV (19 and 66%). In 6 cases the energy at some charge differed by over 0.1 eV, so the other charges and the levels are less sure. On 67 bindings in 14 semiconductors, r²SCAN in VASP differed by 0.024 eV (2%) on average, and at most by 0.18 eV (43%), for Cu in InP. That leaves out five in which VASP ended in another spin state, and those in which it gave no value. In 58 tests of r²SCAN, PBEsol and RPBE on small cells, these settings gave forces within 0.5% of those at 600 eV with the default cores.", "charge": {"at_the_core": -1, "in_the_perfect_crystal": -1}, "binding_energy_eV": {"r²SCAN": 0.99, "HSE06": 0.94, "dielectric-dependent r²SCAN hybrid": 0.99}, "agreement": "All find attraction. They span 0.05 eV, or 5% of their mean size.", "by_charge": {"+2": {"r²SCAN at the core": "leaves holes in a band", "r²SCAN in the perfect crystal": "leaves holes in a band"}, "+1": {"r²SCAN at the core": "4 N at 1.89–2.05 Å, 3.0 μB", "r²SCAN in the perfect crystal": "4 N at 1.90 Å, 5.0 μB", "binding_eV": {"r²SCAN": 0.96, "HSE06": 0.88}}, "0": {"r²SCAN at the core": "4 N at 1.93–2.08 Å, 2.0 μB", "r²SCAN in the perfect crystal": "4 N at 1.93–1.97 Å, 4.0 μB", "binding_eV": {"r²SCAN": 0.94, "HSE06": 0.73}}, "−1": {"r²SCAN at the core": "4 N at 2.02–2.16 Å, 3.0 μB", "r²SCAN in the perfect crystal": "4 N at 2.01–2.03 Å, 3.0 μB", "binding_eV": {"r²SCAN": 0.99, "HSE06": 0.94}}, "−2": {"r²SCAN at the core": "4 N + 2 Al at 2.12–2.52 Å, 2.0 μB", "r²SCAN in the perfect crystal": "4 N at 2.00–2.14 Å, 2.0 μB", "binding_eV": {"r²SCAN": 1.78, "HSE06": 1.68}}}, "charge_levels": {"about": "Transitions between the charges that count, in eV above the perfect crystal's valence edge, so with no shallow, hydrogen-like ones. HSE06 has only the charges that r²SCAN makes stable, or nearly so, in or near its gap, at the core or in the crystal. The core's are given only within the window in which the clean core stays neutral, as judged by the clean array's bands and by opening a bond to trap two carriers, with like trials of one. Here it's narrowed by a deeper trap, which separate runs found by relaxing a guest's charged form without the guest.", "r²SCAN": {"crystal's_gap": 4.91, "in_the_perfect_crystal": {"+1/0": 0.56, "0/−1": 1.86, "−1/−2": 4.71}, "window": [0.28, 4.6], "at_the_core": {"+1/0": 0.58, "0/−1": 1.8, "−1/−2": 3.93}, "binding_eV_with_the_Fermi_level_at_the_window's_ends": [0.96, 1.67]}, "HSE06": {"crystal's_gap": 5.59, "in_the_perfect_crystal": {"+1/0": 0.57, "0/−1": 2.1, "−1/−2": 5.53}, "window": [0.27, 5.17], "at_the_core": {"+1/0": 0.72, "0/−1": 1.9, "−1/−2": 4.79}, "binding_eV_with_the_Fermi_level_at_the_window's_ends": [0.88, 1.32]}}, "by_place": {"about": "r²SCAN's binding at each unlike place that it relaxed, with the charge 0 there and in the perfect crystal.", "columns": ["x from the core's middle (Å)", "y", "the clean site's volume (% over the crystal's)", "nearest atoms", "binding (eV)"], "rows": [[1.0, -0.8, 3.4, "4 N at 1.93–2.08 Å, with 2 μB, for 4 in the crystal", 0.94], [-0.8, 1.6, 2.7, "4 N at 1.91–2.09 Å", 0.62], [1.9, 1.6, -0.3, "4 N at 1.94–2.02 Å", 0.47], [7.3, 6.6, 0.0, "4 N at 1.93–1.96 Å", 0.0, "between the dislocations"]]}, "structures_in_r²SCAN": {"about": "Of the main states. Atoms are given in Å from the guest, with z along the line, and at the core y normal to (0001). The crystal's nearest neighbours are 1.89 Å apart. A Löwdin charge depends on its basis, and suits only a comparison of the two places.", "clean_core": {"period_ang": 3.11, "in_6.21_ang_of_line": {"rings_of_3_4_5_or_7_atoms": {}, "atoms_without_their_four_usual_neighbours": {}}, "shortest_and_longest_bonds_ang": {"Al–N": [1.84, 2.08]}, "least_and_greatest_bond_angle_deg": [91, 133]}, "at_the_core": {"ang_from_the_core's_middle": 1.3, "clean_site's_Voronoi_volume_percent_over_the_crystal's": 3.4, "clean_site's_neighbours": {"N": 4}, "electron's_potential_energy_at_the_clean_site_over_the_far_atoms'_eV": -0.65, "nearest_atoms": "4 N at 2.02–2.16 Å", "ang_off_its_site": 0.04, "host_atoms_that_moved_over_0.3_bonds": 0, "Lowdin_charge_e": 1.25, "moment_added_to_the_cell_muB": 3.0, "guest's_Hirshfeld_moment_muB": 2.51, "charge_correction_eV": 0.11, "atoms": ["Co 0.00 0.00 0.00", "N 1.01 -0.60 1.64", "N 0.99 -0.66 -1.67", "N -0.06 2.02 0.76", "N -1.83 -0.63 -0.96", "Al 0.89 2.45 -0.83", "Al -2.70 0.02 0.52", "N -1.73 -0.59 2.27", "Al 0.93 -2.45 1.38", "Al 2.69 -0.02 -1.37", "N -0.07 1.89 -2.43", "N 0.00 -3.08 -0.23", "Al -0.01 -0.01 3.11", "Al -0.03 -0.04 -3.11", "Al -1.78 -2.48 -0.66", "Al 0.94 -2.50 -1.74", "Al 2.73 0.00 1.75", "N -2.78 1.89 -0.04", "Al -1.79 2.50 1.39"]}, "in_the_perfect_crystal": {"nearest_atoms": "4 N at 2.01–2.03 Å", "ang_off_its_site": 0.02, "host_atoms_that_moved_over_0.3_bonds": 0, "Lowdin_charge_e": 1.23, "moment_added_to_the_cell_muB": 3.0, "guest's_Hirshfeld_moment_muB": 2.48, "charge_correction_eV": 0.12, "atoms": ["Co 0.00 0.00 0.00", "N -0.95 -0.64 1.65", "N -0.95 -0.64 -1.65", "N 1.91 -0.64 0.00", "N 0.00 2.03 0.00", "Al 1.79 2.47 0.00", "Al -0.90 2.47 1.55", "Al -0.90 2.47 -1.55", "Al 1.80 -2.49 0.00", "Al -0.90 -2.49 -1.56", "Al -0.90 -2.49 1.56", "N 0.00 -3.10 0.00", "Al -0.01 -0.02 -3.10", "Al -0.01 -0.02 3.10", "Al 2.69 -0.02 -1.55", "Al 2.69 -0.02 1.55", "Al -2.69 -0.02 -1.56", "Al -2.69 -0.02 1.56"]}}, "run_times": ["r²SCAN relaxation of the host alone in the dipole's cell, with a search for lower electronic states, in our DFT code (576 atoms): 324 s on 16 vCPUs (AMD EPYC).", "a search of a defect's sites and shapes, with the learned potential PET-OMat, 2 runs (576 atoms): 223 to 273 s each on 16 vCPUs (AMD EPYC).", "r²SCAN relaxation of the defect in the dipole's cell, with a search for lower electronic states, in our DFT code, 16 runs (576 atoms): 32 to 104 s each on one H100.", "relaxations with a learned potential, and not DFT, 10 runs (576 atoms): 5 to 12 s each on one shared H100.", "r²SCAN relaxation of the host after the guest has left, in the dipole's cell, with a search for lower electronic states, in our DFT code (576 atoms): 21 s on one H100.", "HSE06 single point of the defect in the dipole's cell, with a search for lower electronic states, in our DFT code, 6 runs (576 atoms): 70 to 87 s each on one H100.", "HSE06 single point of the host alone in the dipole's cell, with a search for lower electronic states, in our DFT code (576 atoms): 27 s on one H200.", "r²SCAN relaxation of carriers that the clean core traps, in the dipole's cell, with a search for lower electronic states, in our DFT code, 4 runs (576 atoms): 396 to 1,771 s each on 16 vCPUs (AMD EPYC, Intel Xeon).", "HSE06 single point of carriers that the clean core traps, in the dipole's cell, with a search for lower electronic states, in our DFT code (576 atoms): 1,418 s on 32 vCPUs (AMD EPYC).", "dielectric-dependent r²SCAN hybrid single point of the defect in the dipole's cell, with a search for lower electronic states, in our DFT code (576 atoms): 131 s on one H100.", "dielectric-dependent r²SCAN hybrid single point of the host alone in the dipole's cell, with a search for lower electronic states, in our DFT code (576 atoms): 50 s on one H200.", "r²SCAN relaxation of the host alone in the perfect supercell, with a search for lower electronic states, in our DFT code (576 atoms): 280 s on 16 vCPUs (AMD EPYC).", "r²SCAN relaxation of the defect in the perfect supercell, with a search for lower electronic states, in our DFT code, 5 runs (576 atoms): 30 to 72 s each on one H100.", "HSE06 single point of the defect in the perfect supercell, with a search for lower electronic states, in our DFT code, 4 runs (576 atoms): 40 to 182 s each on one H100.", "HSE06 single point of the host alone in the perfect supercell, with a search for lower electronic states, in our DFT code (576 atoms): 33 s on one H100.", "dielectric-dependent r²SCAN hybrid single point of the defect in the perfect supercell, with a search for lower electronic states, in our DFT code (576 atoms): 67 s on one H100.", "dielectric-dependent r²SCAN hybrid single point of the host alone in the perfect supercell, with a search for lower electronic states, in our DFT code (576 atoms): 37 s on one H200."]}